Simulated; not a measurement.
{"formula": "NbMn4Ga", "space_group": "F-43m", "property": "orbital make-up of the electronic states", "method": {"name": "r²SCAN, with Löwdin's projections of the states", "program": "our DFT code", "known_error": "In our tests on 61 crystals, our DFT code and VASP agreed within 0.05 eV on a centre and 1 point on a share nine times in ten, but another choice of orbitals often changes a share by 10 to 60% of itself, and typically moves a centre by 0.1 eV, or by 0.3 for an early metal's d and 0.7 for a metal's p."}, "notes": ["Our DFT code projects the states on free atoms' orbitals, made orthogonal by Löwdin's method, and our own script averages over energy, so counts and shares are approximate.", "A shell's centre is the mean energy of the middle 80% of its filled states, over all its element's atoms, and its marks are the means around their 10% and 90% points. Its count includes its share of the bonds, so a formally empty shell has one too.", "Energies are from the Fermi level, and states are counted down to −12 eV, or −17 for Nb 4d, Ga 4s and Ga 4p. A shell may have gaps between its marks, so its centre is a mean and needn't be a level. Weight in a distant band can pull a mark far out, and the centre too.", "Densities of states are of both spins, and are converged to about 5%, except beside narrow peaks and in dips. Those at the Fermi level are averaged over about 0.1 eV, so beside a steep edge they take in its tail.", "The rest of the states lies in shells that aren't named, such as most elements' outer s, or in no orbital, as between the atoms. Most metals' empty p shells aren't projected on, so their neighbours' counts and shares take in part of that weight.", "The remaining notes are on the crystal's structure and ground state.", "r²SCAN can give a metal moments that are too large, or that the real one lacks, and can choose the wrong order."], "caution": "The crystal's structure or ground state is in some doubt; see the notes after the results.", "structure": {"cell": {"a": 6.862}, "sites": [["Nb", "4a", 0, 0, 0], ["Mn", "16e", 0.6236, 0.6236, 0.6236], ["Ga", "4c", 0.25, 0.25, 0.25]], "relaxed_in": "r²SCAN", "starting_structure": "a calculated one from the Alexandria database"}, "values": {"filled_shells": {"Nb 4d": {"electrons_per_atom": 4.4, "centre_eV": -2.42, "lower_mark_eV": -5.0, "upper_mark_eV": -0.7}, "Mn 3d": {"electrons_per_atom": 5.8, "centre_eV": -2.4, "lower_mark_eV": -4.2, "upper_mark_eV": -0.8}, "Ga 4s": {"electrons_per_atom": 1.2, "centre_eV": -7.55, "lower_mark_eV": -8.8, "upper_mark_eV": -3.5}, "Ga 4p": {"electrons_per_atom": 2.6, "centre_eV": -3.63, "lower_mark_eV": -5.8, "upper_mark_eV": -1.1}}, "states_at_the_fermi_level_per_eV_per_atom": 0.77, "mean_states_per_eV_per_atom_in_ranges_from_the_fermi_level": {"−1.5 to 0 eV": 0.99, "−0.3 to 0 eV": 0.65, "0 to 0.3 eV": 0.77, "0 to 1.5 eV": 0.9}, "shares_at_the_fermi_level_percent": {"Mn 3d": 67, "Nb 4d": 15, "Ga 4p": 7, "Ga 4s": 1, "the rest": 11}, "states_at_the_fermi_level_per_eV_per_atom_of_its_element": {"Nb 4d": 0.69, "Mn 3d": 0.77, "Ga 4s": 0.023, "Ga 4p": 0.34}}, "ground_state": {"method": "r²SCAN", "program": "our DFT code", "energy_above_hull_meV_per_atom": 163, "magnetic_order": "antiferromagnetic"}, "notes_on_the_results": {"notes": ["Within 1.5 eV of the Fermi level the density of states, per eV and atom and averaged over about 0.1 eV, is highest (1.66) at −1.40 eV. Within 1.5 eV of the Fermi level it is lowest (0.42) at −0.60 eV.", "The remaining notes are on the crystal's structure and ground state.", "In its magnetic order, a distortion strains the crystal by up to 0.5% and shifts atoms by up to 0.04 Å, which is averaged out in the structure that is given."]}, "run_times": {"this_property": ["Our DFT code, r²SCAN single point with density of states (12 atoms, 245 k-points, 1,960-point k-mesh for the density of states, spin-polarised): 62 s on 16 vCPUs (AMD EPYC)."]}}